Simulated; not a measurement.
{"material": "Ho on InAs(001)", "family": "semiconductors under one contact", "design": {"semiconductor": "InAs", "face": "(001)", "contact": "Ho"}, "name": "Ho on InAs(001)", "semiconductor": "InAs", "semiconductor_face": "(001)", "contact": "Ho", "contact_structure": "hcp", "contact_space_group": "P6_3/mmc", "spin": "none, so any magnetic order is left out", "terminating_element": null, "segregated_element": null, "method": "Periodic cells of alternating semiconductor and contact, each with two interfaces and its own orientation of the contact, which takes the strain. The learned potential PET-MAD chose each cell's endings and arrangement. Our DFT code then relaxed all but the semiconductor's middle in r²SCAN (PAW, 480 eV). A barrier joins r²SCAN's Fermi level to the bulk's HSE06 band edges through the electrostatic potential in that middle, with spin–orbit coupling in the valence edge. It and the interface energy are means of the cell's two interfaces. The interface energy is against the bulk semiconductor and the strained contact, whose strain energy is the learned potential's, at the chemical potentials given, which are in the middle of any range that is left free, and against the pure element for any added atoms. That with no reservoir has each cell at the potentials that favour it least, of those that the two crystals allow. A relaxation has settled once its forces are under 0.12 eV/Å and the next step promises under 0.03 eV, or once they are under 0.35 eV/Å and two steps have gained under 0.03 eV.", "check_against_measurements": {"summary": "The calculated electron barriers were compared with 84 published values, for cleanly laid metals and a few silicides on 16 semiconductors, and their difference between two semiconductors under one contact was 0.42 eV off (root mean square), or 0.38 eV without two partly finished cases. Diamond, SiC, GaN and ZnO were then set aside, as their barriers had been 0.6 to 1.2 eV off in separate checks of changing the contact, and on the other eleven it was 0.30 eV off, against 0.58 eV for predicting none, with barriers that were 0.16 eV too low on average, and nearly 0.4 eV on ZnS, ZnTe and CdTe. The difference between two contacts on one III–V crystal was worse than predicting none, and so was that between two nitrides or other such compounds on Si or Ge. On Ge, counting a later comparison, six of the seven contacts that were calculated under 0.35 eV measure 0.49 to 0.60. The ordered alloys, InAs, GaSb, AlSb, AlP, BP, BAs, BeTe, CdSe, the polar faces of CdS, compound contacts on any of these but Si and Ge, hole barriers, interface energies and the effect of changing the face are unchecked.", "properties": {"electron barrier": {"bar": "missed, with an error in a change of 0.42 eV, against a bar of 0.40 and 1.50 for predicting no change, once two partly finished cases are counted", "least_change_taken_as_resolved": "0.45 eV"}}, "failed": {"a barrier's change between two contacts on one III–V crystal": "an error in a change of 0.22 eV, against a bar of 0.40 and 0.17 for predicting no change", "a barrier's change between two nitrides or other such compounds on Si or Ge": "an error in a change of 0.36 eV, against a bar of 0.40 and 0.26 for predicting no change"}}, "known_limit": "Where our DFT code holds a lanthanide's 4f shell in the core, it uses pslibrary's PAW files with an added f projector. That projector was set by agreement with VASP, so a repeat in VASP isn't wholly independent.", "notes": ["arsenic's chemical potential is against its layers as r²SCAN relaxed them, which lie much further apart than in grey arsenic", "the 4f electrons of Ho are held in the core, as for a trivalent atom", "every interface is clean and at 0 K; the search lets the outer 3 to 4 Å of each crystal mix, which for a reactive metal can take up most or all of the contact, as that may be only 11 Å thick", "the search is short and can miss the lowest arrangement, and the barriers have no image lowering or band bending", "the k-mesh is shifted to leave out the zone's centre, so states at a band's very edge aren't sampled; a negative barrier means that the Fermi level lies in the band, and its size is rough", "VASP supplied the band edges' small steps from the k-mesh to the true extrema, and the spin–orbit shift", "the learned potential was given Y in place of Ho"], "caution": "Some of these results are doubtful; see the notes after them.", "electron_barrier_eV": -0.42, "hole_barrier_eV": 0.67, "hse06_band_gap_eV": 0.25, "interface_energy_J_per_m2": -3.45, "interface_energy_with_no_reservoir_J_per_m2": -3.17, "values_are": "means over the cells", "cells_without_a_result": 0, "barrier_standard_error_eV": 0.17, "barrier_standard_error_is": "from the difference between a cell's two interfaces", "chemical_potentials_against_the_elements_eV": {"In": -0.39, "As": -0.39, "Ho": 0.0}, "cells": [{"contact_face": "(0001)", "contact_strains_percent": [1.6, -2.2], "area_angstrom2": 56.0, "formula": "As29Ho31In24", "electron_barrier_eV": -0.42, "hole_barrier_eV": 0.67, "interface_energy_J_per_m2": -3.45, "rough_electron_barriers_at_the_semiconductors_upper_and_lower_faces_from_the_field_in_its_middle_eV": [-0.58, -0.25], "k_mesh": [6, 4, 1], "largest_force_eV_per_angstrom": 0.095, "relaxation_settled": true, "thickest_mixed_layer_angstrom": 6.1, "contact_atoms": 31, "contact_atoms_over_3.6_angstrom_from_the_semiconductors": 6, "structure_from_the_learned_potential": {"lattice_angstrom": [[4.319, 4.319, 0.0], [-8.638, 4.319, 0.0], [2.544, -2.872, 42.962]], "species": ["As", "As", "Ho", "Ho", "Ho", "Ho", "Ho", "In", "As", "Ho", "As", "Ho", "As", "Ho", "Ho", "Ho", "As", "In", "In", "As", "In", "In", "In", "As", "As", "As", "In", "In", "In", "As", "As", "As", "In", "In", "In", "As", "As", "As", "In", "In", "In", "As", "As", "As", "In", "In", "In", "As", "As", "As", "In", "In", "In", "As", "As", "As", "In", "In", "In", "As", "Ho", "Ho", "Ho", "Ho", "Ho", "Ho", "As", "As", "As", "Ho", "Ho", "Ho", "Ho", "Ho", "Ho", "Ho", "Ho", "Ho", "Ho", "Ho", "Ho", "Ho", "Ho", "Ho"], "cartesian_positions_angstrom": [[-1.969, 5.051, -17.848], [2.5, 4.91, -17.768], [-3.016, 8.133, -17.489], [-3.916, 2.573, -17.42], [-5.081, 6.129, -17.662], [0.066, 2.913, -17.31], [-2.034, 5.012, -14.804], [-4.254, 7.267, -14.832], [-4.244, 2.92, -14.668], [2.232, 5.115, -14.672], [0.086, 2.941, -14.535], [-6.424, 5.144, -14.448], [-2.118, 5.102, -12.014], [-4.466, 3.014, -11.8], [0.086, 3.068, -11.748], [-4.069, 7.22, -11.731], [-6.365, 5.344, -11.642], [2.25, 5.168, -10.796], [-2.144, 3.653, -9.697], [-6.508, 3.824, -9.708], [0.342, 4.391, -8.556], [4.036, 4.469, -8.516], [-4.351, 4.356, -8.2], [-4.357, 6.617, -6.908], [0.051, 2.242, -6.917], [0.0, 6.413, -6.848], [-2.16, 2.16, -5.344], [-2.16, 6.478, -5.344], [2.16, 2.16, -5.344], [-2.16, 4.319, -3.818], [-6.478, 4.319, -3.818], [2.16, 4.319, -3.818], [-4.319, 8.638, -2.29], [0.0, 4.319, -2.29], [-4.319, 4.319, -2.29], [0.0, 2.16, -0.764], [-4.319, 2.16, -0.764], [-4.319, 6.478, -0.764], [-2.16, 6.478, 0.764], [-6.478, 6.478, 0.764], [-2.16, 2.16, 0.764], [-6.478, 4.319, 2.29], [2.16, 4.319, 2.29], [-2.16, 4.319, 2.29], [0.0, 4.319, 3.818], [-4.319, 4.319, 3.818], [0.0, 0.0, 3.818], [-4.319, 2.16, 5.344], [-4.319, 6.478, 5.344], [0.0, 2.16, 5.344], [-6.516, 6.489, 6.83], [-2.17, 2.239, 6.931], [-2.117, 6.444, 6.849], [-6.162, 4.331, 8.358], [1.78, 4.33, 8.425], [-2.144, 4.443, 8.648], [-4.345, 8.196, 8.94], [-4.216, 5.407, 10.291], [-0.18, 5.359, 10.495], [0.03, 1.235, 11.096], [-2.143, 3.043, 11.171], [-6.567, 3.477, 11.22], [2.176, 3.267, 11.25], [-4.244, 5.364, 13.53], [-0.071, 5.422, 13.532], [0.022, 1.118, 13.8], [-6.478, 3.269, 14.1], [-2.267, 3.169, 14.129], [2.276, 3.264, 14.22], [-4.737, 3.497, 16.511], [-3.93, 7.244, 16.559], [2.109, 5.304, 16.536], [-1.396, 4.442, 16.616], [1.495, 1.866, 16.766], [-0.643, 2.485, 19.492], [2.78, 3.416, 19.634], [-3.321, 5.142, 19.476], [0.158, 5.925, 19.481], [-6.666, 4.196, 19.63], [0.765, 3.976, 22.561], [0.001, 0.625, 22.524], [-1.82, 6.535, 22.595], [-2.728, 3.049, 22.111], [-5.152, 5.757, 22.561]]}, "structure_relaxed_in_r2scan": {"lattice_angstrom": [[4.319, 4.319, 0.0], [-8.638, 4.319, 0.0], [2.597, -2.967, 42.741]], "species": ["As", "As", "Ho", "Ho", "Ho", "Ho", "Ho", "In", "As", "Ho", "As", "Ho", "As", "Ho", "Ho", "Ho", "As", "In", "In", "As", "In", "In", "In", "As", "As", "As", "In", "In", "In", "As", "As", "As", "In", "In", "In", "As", "As", "As", "In", "In", "In", "As", "As", "As", "In", "In", "In", "As", "As", "As", "In", "In", "In", "As", "As", "As", "In", "In", "In", "As", "Ho", "Ho", "Ho", "Ho", "Ho", "Ho", "As", "As", "As", "Ho", "Ho", "Ho", "Ho", "Ho", "Ho", "Ho", "Ho", "Ho", "Ho", "Ho", "Ho", "Ho", "Ho", "Ho"], "cartesian_positions_angstrom": [[-1.95, 5.1, -17.782], [2.448, 4.98, -17.687], [-3.094, 8.145, -17.409], [-3.98, 2.68, -17.374], [-5.174, 6.138, -17.619], [0.054, 2.966, -17.334], [-2.021, 5.012, -14.761], [-4.272, 7.22, -14.776], [-4.187, 2.841, -14.625], [2.251, 5.089, -14.644], [0.06, 2.935, -14.579], [-6.416, 5.076, -14.505], [-2.108, 5.104, -12.006], [-4.464, 3.026, -11.8], [0.08, 3.104, -11.792], [-4.049, 7.22, -11.71], [-6.313, 5.372, -11.671], [2.272, 5.164, -10.84], [-2.128, 3.662, -9.7], [-6.474, 3.848, -9.746], [0.34, 4.392, -8.586], [4.058, 4.476, -8.559], [-4.325, 4.35, -8.202], [-4.352, 6.628, -6.9], [0.051, 2.239, -6.917], [-0.007, 6.404, -6.839], [-2.16, 2.16, -5.344], [-2.16, 6.478, -5.344], [2.16, 2.16, -5.344], [-2.16, 4.319, -3.818], [-6.478, 4.319, -3.818], [2.16, 4.319, -3.818], [-4.319, 8.638, -2.29], [0.0, 4.319, -2.29], [-4.319, 4.319, -2.29], [0.0, 2.16, -0.764], [-4.319, 2.16, -0.764], [-4.319, 6.478, -0.764], [-2.16, 6.478, 0.764], [-6.478, 6.478, 0.764], [-2.16, 2.16, 0.764], [-6.478, 4.319, 2.29], [2.16, 4.319, 2.29], [-2.16, 4.319, 2.29], [0.0, 4.319, 3.818], [-4.319, 4.319, 3.818], [0.0, 0.0, 3.818], [-4.319, 2.16, 5.344], [-4.319, 6.478, 5.344], [0.0, 2.16, 5.344], [-6.521, 6.48, 6.856], [-2.168, 2.249, 6.962], [-2.112, 6.452, 6.88], [-6.148, 4.332, 8.369], [1.783, 4.319, 8.423], [-2.138, 4.441, 8.668], [-4.345, 8.173, 8.995], [-4.184, 5.471, 10.421], [-0.197, 5.424, 10.512], [-0.013, 1.259, 11.148], [-2.135, 3.12, 11.2], [-6.579, 3.564, 11.269], [2.13, 3.306, 11.282], [-4.266, 5.406, 13.566], [-0.096, 5.457, 13.537], [-0.014, 1.194, 13.836], [-6.473, 3.369, 14.138], [-2.304, 3.208, 14.145], [2.238, 3.321, 14.209], [-4.723, 3.489, 16.534], [-3.895, 7.258, 16.572], [2.14, 5.276, 16.557], [-1.332, 4.37, 16.629], [1.58, 1.817, 16.737], [-0.662, 2.46, 19.453], [2.758, 3.41, 19.573], [-3.33, 5.1, 19.409], [0.153, 5.901, 19.426], [-6.673, 4.179, 19.587], [0.742, 3.986, 22.427], [-0.024, 0.636, 22.375], [-1.822, 6.497, 22.471], [-2.779, 3.043, 21.992], [-5.157, 5.76, 22.409]]}}], "notes_on_the_results": {"notes": ["in cell 1 the two interfaces together are rich in the semiconductor's anions, as the search could choose among a face's endings and add atoms; a real contact with fewer to draw on could have another barrier", "at electron barriers under 0.11 eV the Fermi level is inside r²SCAN's own conduction band, whose electrons may hold the barrier up", "in its cell the two crystals have mixed, so the interface isn't abrupt: the barrier there is that of the mixed layer found, and not of the contact's own crystal and face, and the interface energy includes the heat of that reaction, as far as this thin cell and short search let it go", "the search could add or remove atoms at the chemical potentials given, as if from a reservoir, and the interface energy includes what that gained; had the two crystals been their only source, with pure elements left over, the same cells would give −3.17 J/m², or less if those elements reacted in turn"]}, "run_times": ["structure search with the learned potential PET-MAD (84 atoms): 487 s on 16 vCPUs (AMD EPYC).", "r²SCAN relaxation in our DFT code (84 atoms): 82 s on 16 vCPUs (Intel Xeon).", "r²SCAN single point in our DFT code (84 atoms): 824 s on 16 vCPUs (Intel Xeon)."]}